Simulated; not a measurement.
{"material": "amorphous AlLaO₃ on Ga₂AsSb", "family": "amorphous insulators on silicon, germanium and other cubic channels", "design": {"channel": "Ga2AsSb", "host": "La", "guest": "Al", "share": 0.5, "nitrogen": 0}, "what": "one periodic stack of amorphous AlLaO₃ and Ga₂AsSb(001), with two interfaces", "formula": "Al29Ga48La29As20O99Sb20", "method": "A stack is periodic, with two abrupt interfaces on Ga₂AsSb(001), and has no native oxide, interlayer, hydrogen or fixed charge. Both of the channel's faces end in Ga. The insulator has just enough extra anions to take the electrons of the faces' cut bonds. The channel is an unstrained, ordered cell of eight atoms, and not a random alloy. The insulator was melted and quenched between the faces by the learned potential PET-MAD, with every mass set to 25 u, under restraints that keep the channel whole, its back bonds free of anions, the anions apart and the film unpolarised. Then r²SCAN relaxed it for up to about eight steps at one k-point, with the channel's inner planes held, and lined up the two sides by the potentials at their atoms. The insulator's edges are medians over 6 cells of the glass alone, which PET-MAD quenched and r²SCAN relaxed. They are from PBE0 with 1/ε∞ of exact exchange, in one snapshot of PET-MAD's zero-point and 300 K vibrations. The channel's edges are HSE06's at r²SCAN's lattice, with the valence edge raised as spin–orbit coupling raises r²SCAN's. The code is our DFT code, but for the channel's lattice and spin–orbit shift and the glass's ε∞, which are VASP's.", "check_against_measurements": {"summary": "This method failed its check, against internal photoemission from one group on 12 channels and photoemission from seven groups on silicon. Between channels, a change in the insulator's conduction edge over the channel's valence edge was 0.68 eV off (root mean square), where 0.5 was allowed and predicting no change gives 0.70. A change of insulator was 0.69 eV off for electrons, against 0.64, and 0.87 for holes, against 0.92. Without silica, both were about twice as far off as predicting no change. Against internal photoemission, the conduction edges of insulators other than silica lay 0.5 eV too low on silicon, on average, and 0.5 eV too high on germanium. Barriers for holes were 0.7 eV too high on average, and Al₂O₃'s and HfO₂'s on silicon 0.9 to 2.3 eV too high. Nine of the alloy channels weren't compared, SiGe among them. The channel's gap, which the barrier for electrons subtracts, is unchecked, as are the density, the permittivity and the bonds.", "properties": {}}, "caveats": ["The potential feels no long-range field, and it sets where the ions near the interface end up, and so the interface's dipole. Melting eight pairs again in r²SCAN moved their mean barriers by up to 0.7 eV, and the standard errors leave that out.", "A stack has a gap if r²SCAN gives it over 0.3 eV at its one k-point. The others are averaged in, and the mean is unsound if they are the majority.", "By our own rule, a cell is partly crystallised if its cations' strongest Bragg peak is over half a perfect crystal's. Glassy ones have 0.15 to 0.4 of it, and some lie between.", "The hybrid's gaps of these glasses can miss those of real films by about 2 eV either way. Silica's is 9.9 eV against a measured 8.9 (Afanas'ev and Stesmans, 2000)."], "this_stack": {"electron_barrier_ev": 2.837, "hole_barrier_ev": 2.9, "r2scan_gap_at_one_k_point_ev": 0.127}, "mean_of_all_stacks": {"electron_barrier_ev": 2.768, "hole_barrier_ev": 2.972, "percent_with_a_gap": 90.0}, "partly_crystallised": false, "strongest_bragg_peak_of_the_cations": 0.178, "mean_atom_of_the_channel_faces": {"bonds_to_insulator_anions": 2.0, "bonds_to_insulator_cations": 0.062, "bonds_along_the_face": 0.125, "share_with_under_four_bonds": 0.0}, "largest_force_left_ev_angstrom": 0.119, "quench_ps": 13.8, "structure_from_learned_potential": {"lattice_angstrom": [[11.814, 0.0, 0.0], [0.0, 11.814, 0.0], [0.0, 0.0, 32.989]], "sites_fractional": [["Ga", 0.0511, 0.0363, 0.4394], ["Ga", 0.1904, 0.1931, 0.4487], ["Ga", 0.0285, 0.5448, 0.4511], ["Ga", 0.225, 0.7669, 0.4426], ["Ga", 0.5316, 0.0276, 0.4498], ["Ga", 0.729, 0.2441, 0.4494], ["Ga", 0.5385, 0.5087, 0.4474], ["Ga", 0.7179, 0.7509, 0.446], ["As", 0.1241, 0.3798, 0.4098], ["Sb", 0.3762, 0.1344, 0.4066], ["As", 0.1267, 0.886, 0.3952], ["Sb", 0.3769, 0.6263, 0.4077], ["As", 0.6312, 0.376, 0.4005], ["Sb", 0.877, 0.1332, 0.4049], ["As", 0.6189, 0.8828, 0.4017], ["Sb", 0.8732, 0.6355, 0.404], ["Ga", 0.0108, 0.2598, 0.3608], ["Ga", 0.2526, 0.0096, 0.3568], ["Ga", 0.0088, 0.7504, 0.3569], ["Ga", 0.2419, 0.4977, 0.3621], ["Ga", 0.509, 0.2514, 0.3586], ["Ga", 0.7447, 0.0041, 0.3593], ["Ga", 0.5067, 0.7493, 0.3594], ["Ga", 0.7472, 0.5042, 0.3583], ["As", 0.125, 0.125, 0.3133], ["Sb", 0.375, 0.375, 0.3133], ["As", 0.125, 0.625, 0.3133], ["Sb", 0.375, 0.875, 0.3133], ["As", 0.625, 0.125, 0.3133], ["Sb", 0.875, 0.375, 0.3133], ["As", 0.625, 0.625, 0.3133], ["Sb", 0.875, 0.875, 0.3133], ["Ga", 0.0087, 0.0, 0.2686], ["Ga", 0.2413, 0.25, 0.2686], ["Ga", 0.0087, 0.5, 0.2686], ["Ga", 0.2413, 0.75, 0.2686], ["Ga", 0.5087, 0.0, 0.2686], ["Ga", 0.7413, 0.25, 0.2686], ["Ga", 0.5087, 0.5, 0.2686], ["Ga", 0.7413, 0.75, 0.2686], ["As", 0.125, 0.375, 0.2238], ["Sb", 0.375, 0.125, 0.2238], ["As", 0.125, 0.875, 0.2238], ["Sb", 0.375, 0.625, 0.2238], ["As", 0.625, 0.375, 0.2238], ["Sb", 0.875, 0.125, 0.2238], ["As", 0.625, 0.875, 0.2238], ["Sb", 0.875, 0.625, 0.2238], ["Ga", 0.0087, 0.25, 0.1791], ["Ga", 0.2413, 0.0, 0.1791], ["Ga", 0.0087, 0.75, 0.1791], ["Ga", 0.2413, 0.5, 0.1791], ["Ga", 0.5087, 0.25, 0.1791], ["Ga", 0.7413, 0.0, 0.1791], ["Ga", 0.5087, 0.75, 0.1791], ["Ga", 0.7413, 0.5, 0.1791], ["As", 0.125, 0.125, 0.1343], ["Sb", 0.375, 0.375, 0.1343], ["As", 0.125, 0.625, 0.1343], ["Sb", 0.375, 0.875, 0.1343], ["As", 0.625, 0.125, 0.1343], ["Sb", 0.875, 0.375, 0.1343], ["As", 0.625, 0.625, 0.1343], ["Sb", 0.875, 0.875, 0.1343], ["Ga", 0.0106, 0.9958, 0.0887], ["Ga", 0.25, 0.2417, 0.088], ["Ga", 0.0092, 0.4997, 0.0901], ["Ga", 0.2484, 0.7448, 0.0878], ["Ga", 0.5033, 0.0051, 0.0885], ["Ga", 0.7482, 0.2436, 0.0899], ["Ga", 0.5097, 0.4979, 0.0886], ["Ga", 0.747, 0.7473, 0.089], ["As", 0.1217, 0.3681, 0.0453], ["Sb", 0.3668, 0.1117, 0.039], ["As", 0.1196, 0.8619, 0.0458], ["Sb", 0.3786, 0.6165, 0.0381], ["As", 0.6348, 0.3693, 0.0475], ["Sb", 0.8705, 0.1134, 0.0391], ["As", 0.6248, 0.8723, 0.0461], ["Sb", 0.891, 0.6313, 0.044], ["Ga", 0.0296, 0.2215, 0.0], ["Ga", 0.1868, 0.9726, 0.9885], ["Ga", 0.0269, 0.7318, 0.9868], ["Ga", 0.2185, 0.4998, 0.998], ["Ga", 0.5176, 0.2414, 0.0053], ["Ga", 0.7048, 0.0099, 0.9959], ["Ga", 0.5512, 0.7205, 0.0006], ["Ga", 0.7507, 0.5019, 0.0065], ["Al", 0.716, 0.536, 0.6652], ["O", 0.8984, 0.5637, 0.8746], ["La", 0.5377, 0.4516, 0.8383], ["La", 0.8369, 0.3954, 0.8352], ["O", 0.7489, 0.5135, 0.7871], ["Al", 0.1268, 0.062, 0.8669], ["La", 0.3101, 0.6356, 0.5249], ["O", 0.5606, 0.1537, 0.6497], ["O", 0.8118, 0.8431, 0.6393], ["Al", 0.3597, 0.784, 0.7604], ["La", 0.1387, 0.7471, 0.6953], ["Al", 0.6508, 0.5921, 0.7589], ["Al", 0.2451, 0.9644, 0.8127], ["O", 0.1293, 0.612, 0.9702], ["Al", 0.5296, 0.1957, 0.8357], ["O", 0.303, 0.9311, 0.9541], ["O", 0.1214, 0.9398, 0.7273], ["O", 0.6657, 0.7343, 0.774], ["O", 0.8023, 0.7827, 0.8705], ["La", 0.7359, 0.843, 0.7131], ["O", 0.9972, 0.4382, 0.7083], ["O", 0.1993, 0.6049, 0.6451], ["O", 0.2207, 0.8762, 0.6428], ["O", 0.433, 0.8413, 0.8832], ["La", 0.3458, 0.9497, 0.5377], ["Al", 0.9769, 0.2167, 0.897], ["O", 0.6476, 0.4608, 0.5574], ["La", 0.7169, 0.9932, 0.5304], ["Al", 0.516, 0.7838, 0.5916], ["O", 0.1337, 0.9391, 0.566], ["O", 0.7002, 0.6159, 0.7088], ["O", 0.451, 0.7557, 0.6401], ["O", 0.3396, 0.1849, 0.9352], ["O", 0.6403, 0.004, 0.7494], ["O", 0.2305, 0.8302, 0.7891], ["O", 0.5645, 0.6458, 0.8749], ["O", 0.9644, 0.5321, 0.5025], ["O", 0.0083, 0.343, 0.8689], ["O", 0.4686, 0.8741, 0.7756], ["Al", 0.0591, 0.4558, 0.5356], ["O", 0.1069, 0.6423, 0.7487], ["Al", 0.879, 0.7243, 0.6191], ["O", 0.3222, 0.0403, 0.7754], ["La", 0.7041, 0.287, 0.9329], ["La", 0.7609, 0.6123, 0.5276], ["O", 0.2461, 0.9699, 0.8669], ["La", 0.1809, 0.3443, 0.8328], ["La", 0.9561, 0.411, 0.6391], ["O", 0.3983, 0.7817, 0.559], ["Al", 0.5872, 0.0091, 0.6259], ["Al", 0.2918, 0.496, 0.9092], ["La", 0.4636, 0.9997, 0.9308], ["O", 0.8512, 0.1453, 0.5267], ["Al", 0.0219, 0.3601, 0.7532], ["O", 0.8891, 0.0144, 0.75], ["O", 0.994, 0.9991, 0.6365], ["O", 0.7653, 0.3973, 0.675], ["La", 0.3362, 0.2735, 0.7473], ["O", 0.5238, 0.5147, 0.7635], ["O", 0.8813, 0.7028, 0.5667], ["O", 0.7331, 0.0643, 0.6072], ["O", 0.65, 0.6066, 0.9834], ["O", 0.4156, 0.2721, 0.8146], ["O", 0.7764, 0.8019, 0.4943], ["O", 0.2296, 0.1784, 0.5023], ["Al", 0.853, 0.9706, 0.6146], ["Al", 0.4346, 0.2856, 0.9182], ["Al", 0.0971, 0.9022, 0.6158], ["O", 0.8387, 0.5926, 0.641], ["La", 0.8998, 0.8983, 0.9199], ["La", 0.575, 0.8068, 0.8288], ["O", 0.0809, 0.8705, 0.9563], ["O", 0.3643, 0.3611, 0.6835], ["O", 0.8299, 0.227, 0.8871], ["O", 0.6049, 0.1253, 0.9774], ["Al", 0.5545, 0.5402, 0.5872], ["O", 0.4244, 0.991, 0.6302], ["O", 0.1786, 0.514, 0.8747], ["O", 0.5445, 0.257, 0.5559], ["O", 0.2597, 0.2102, 0.5888], ["Al", 0.6014, 0.0934, 0.7016], ["O", 0.5308, 0.7812, 0.9501], ["Al", 0.1159, 0.635, 0.6027], ["O", 0.7412, 0.3332, 0.4987], ["O", 0.1099, 0.0349, 0.8141], ["La", 0.3825, 0.5474, 0.6604], ["O", 0.5149, 0.3342, 0.9589], ["O", 0.1235, 0.6639, 0.4644], ["La", 0.3319, 0.3166, 0.5399], ["Al", 0.9226, 0.7029, 0.8566], ["La", 0.3557, 0.1801, 0.6463], ["O", 0.3382, 0.8776, 0.7102], ["O", 0.0294, 0.2757, 0.9451], ["O", 0.3476, 0.6579, 0.7262], ["O", 0.5469, 0.0574, 0.8183], ["O", 0.6494, 0.2763, 0.8183], ["O", 0.8353, 0.335, 0.5847], ["La", 0.9107, 0.5925, 0.7468], ["O", 0.0485, 0.5079, 0.5866], ["O", 0.0249, 0.9786, 0.4895], ["Al", 0.49, 0.0204, 0.7693], ["Al", 0.3865, 0.5674, 0.7673], ["O", 0.6395, 0.6198, 0.4651], ["La", 0.1583, 0.6324, 0.8121], ["O", 0.0037, 0.317, 0.5297], ["La", 0.001, 0.8815, 0.7805], ["O", 0.8941, 0.943, 0.5638], ["Al", 0.8566, 0.2906, 0.5342], ["O", 0.9277, 0.778, 0.7216], ["O", 0.2044, 0.4593, 0.5229], ["O", 0.4088, 0.5161, 0.5825], ["La", 0.7321, 0.6193, 0.9174], ["La", 0.6721, 0.2791, 0.6144], ["O", 0.6053, 0.6746, 0.5744], ["Al", 0.8173, 0.2876, 0.7065], ["O", 0.7073, 0.1934, 0.7158], ["O", 0.9937, 0.0643, 0.8897], ["O", 0.8869, 0.2832, 0.7551], ["O", 0.2345, 0.1202, 0.6986], ["O", 0.9508, 0.6977, 0.8049], ["O", 0.471, 0.1204, 0.7274], ["O", 0.1637, 0.1972, 0.8859], ["O", 0.157, 0.6939, 0.5571], ["O", 0.1459, 0.1256, 0.977], ["O", 0.6839, 0.4375, 0.8835], ["Al", 0.367, 0.8728, 0.6554], ["La", 0.7533, 0.129, 0.7827], ["O", 0.6262, 0.9623, 0.6745], ["O", 0.6514, 0.1192, 0.4666], ["La", 0.0129, 0.8072, 0.5251], ["O", 0.5056, 0.9708, 0.4996], ["O", 0.5906, 0.5067, 0.6378], ["O", 0.5313, 0.2019, 0.8895], ["O", 0.915, 0.2326, 0.6707], ["O", 0.2287, 0.4044, 0.948], ["O", 0.9175, 0.7032, 0.9457], ["O", 0.032, 0.7554, 0.624], ["O", 0.2898, 0.468, 0.7853], ["O", 0.3481, 0.6316, 0.917], ["O", 0.8148, 0.449, 0.957], ["Al", 0.6034, 0.357, 0.5229], ["Al", 0.2605, 0.9979, 0.7272], ["La", 0.2196, 0.8006, 0.909], ["O", 0.3884, 0.4004, 0.8876], ["La", 0.023, 0.102, 0.7041], ["La", 0.0095, 0.4897, 0.9269], ["O", 0.1362, 0.2694, 0.7601], ["O", 0.392, 0.6792, 0.8023], ["O", 0.499, 0.4177, 0.4911], ["O", 0.5845, 0.915, 0.5831], ["Al", 0.1966, 0.2279, 0.9389], ["O", 0.7362, 0.9571, 0.9458], ["Al", 0.4695, 0.7138, 0.9085], ["O", 0.0537, 0.7717, 0.8693], ["O", 0.0215, 0.4526, 0.7951], ["O", 0.2738, 0.826, 0.4904], ["La", 0.0446, 0.1088, 0.5426]]}, "structure_after_r2scan": {"lattice_angstrom": [[11.814, 0.0, 0.0], [0.0, 11.814, 0.0], [0.0, 0.0, 32.989]], "sites_fractional": [["Ga", 0.0457, 0.0291, 0.439], ["Ga", 0.1862, 0.1839, 0.4494], ["Ga", 0.0256, 0.5439, 0.4527], ["Ga", 0.2212, 0.765, 0.4427], ["Ga", 0.5295, 0.0265, 0.4513], ["Ga", 0.7271, 0.243, 0.4508], ["Ga", 0.5359, 0.5072, 0.4484], ["Ga", 0.7149, 0.7494, 0.4475], ["As", 0.1221, 0.3795, 0.41], ["Sb", 0.3764, 0.1339, 0.4068], ["As", 0.1252, 0.8836, 0.3942], ["Sb", 0.3755, 0.6253, 0.4084], ["As", 0.6306, 0.3753, 0.4012], ["Sb", 0.8736, 0.1327, 0.4051], ["As", 0.617, 0.8817, 0.4021], ["Sb", 0.8712, 0.6347, 0.4039], ["Ga", 0.0102, 0.2578, 0.3612], ["Ga", 0.2523, 0.0098, 0.3572], ["Ga", 0.0077, 0.7478, 0.3571], ["Ga", 0.241, 0.4972, 0.3627], ["Ga", 0.5099, 0.2507, 0.3592], ["Ga", 0.7431, 0.0031, 0.36], ["Ga", 0.5054, 0.7474, 0.3599], ["Ga", 0.7458, 0.5026, 0.3586], ["As", 0.125, 0.125, 0.3133], ["Sb", 0.375, 0.375, 0.3133], ["As", 0.125, 0.625, 0.3133], ["Sb", 0.375, 0.875, 0.3133], ["As", 0.625, 0.125, 0.3133], ["Sb", 0.875, 0.375, 0.3133], ["As", 0.625, 0.625, 0.3133], ["Sb", 0.875, 0.875, 0.3133], ["Ga", 0.0087, 0.0, 0.2686], ["Ga", 0.2413, 0.25, 0.2686], ["Ga", 0.0087, 0.5, 0.2686], ["Ga", 0.2413, 0.75, 0.2686], ["Ga", 0.5087, 0.0, 0.2686], ["Ga", 0.7413, 0.25, 0.2686], ["Ga", 0.5087, 0.5, 0.2686], ["Ga", 0.7413, 0.75, 0.2686], ["As", 0.125, 0.375, 0.2238], ["Sb", 0.375, 0.125, 0.2238], ["As", 0.125, 0.875, 0.2238], ["Sb", 0.375, 0.625, 0.2238], ["As", 0.625, 0.375, 0.2238], ["Sb", 0.875, 0.125, 0.2238], ["As", 0.625, 0.875, 0.2238], ["Sb", 0.875, 0.625, 0.2238], ["Ga", 0.0087, 0.25, 0.1791], ["Ga", 0.2413, 0.0, 0.1791], ["Ga", 0.0087, 0.75, 0.1791], ["Ga", 0.2413, 0.5, 0.1791], ["Ga", 0.5087, 0.25, 0.1791], ["Ga", 0.7413, 0.0, 0.1791], ["Ga", 0.5087, 0.75, 0.1791], ["Ga", 0.7413, 0.5, 0.1791], ["As", 0.125, 0.125, 0.1343], ["Sb", 0.375, 0.375, 0.1343], ["As", 0.125, 0.625, 0.1343], ["Sb", 0.375, 0.875, 0.1343], ["As", 0.625, 0.125, 0.1343], ["Sb", 0.875, 0.375, 0.1343], ["As", 0.625, 0.625, 0.1343], ["Sb", 0.875, 0.875, 0.1343], ["Ga", 0.0087, 0.998, 0.0892], ["Ga", 0.2474, 0.2429, 0.0884], ["Ga", 0.0083, 0.5005, 0.0905], ["Ga", 0.2473, 0.745, 0.0882], ["Ga", 0.5009, 0.0055, 0.0886], ["Ga", 0.7458, 0.2449, 0.0899], ["Ga", 0.5065, 0.4995, 0.0882], ["Ga", 0.7436, 0.7499, 0.0895], ["As", 0.1181, 0.3676, 0.0464], ["Sb", 0.3576, 0.1074, 0.0399], ["As", 0.1127, 0.8597, 0.0487], ["Sb", 0.3722, 0.6163, 0.0381], ["As", 0.6277, 0.3678, 0.0482], ["Sb", 0.863, 0.1108, 0.0402], ["As", 0.6186, 0.8714, 0.0468], ["Sb", 0.8837, 0.6292, 0.0453], ["Ga", 0.0211, 0.2218, 0.0027], ["Ga", 0.1738, 0.9676, 0.9906], ["Ga", 0.0108, 0.7284, 0.9879], ["Ga", 0.2092, 0.5014, 0.9987], ["Ga", 0.5067, 0.2402, 0.0065], ["Ga", 0.6942, 0.0099, 0.9972], ["Ga", 0.5438, 0.7201, 0.0012], ["Ga", 0.7437, 0.4991, 0.0074], ["Al", 0.7076, 0.5334, 0.6661], ["O", 0.8838, 0.5611, 0.8756], ["La", 0.5242, 0.4451, 0.8368], ["La", 0.8265, 0.3924, 0.8359], ["O", 0.7367, 0.51, 0.7883], ["Al", 0.1107, 0.0564, 0.8674], ["La", 0.3056, 0.6336, 0.5253], ["O", 0.5514, 0.1505, 0.65], ["O", 0.8042, 0.8394, 0.6396], ["Al", 0.3438, 0.7831, 0.7597], ["La", 0.1295, 0.7424, 0.6944], ["Al", 0.6413, 0.5913, 0.7597], ["Al", 0.2283, 0.9635, 0.8123], ["O", 0.115, 0.6112, 0.9733], ["Al", 0.5186, 0.1899, 0.8365], ["O", 0.2882, 0.9291, 0.9554], ["O", 0.1101, 0.9377, 0.7263], ["O", 0.6555, 0.7331, 0.7751], ["O", 0.7896, 0.7798, 0.8713], ["La", 0.7275, 0.8396, 0.7126], ["O", 0.9913, 0.4305, 0.7093], ["O", 0.1897, 0.6009, 0.6454], ["O", 0.212, 0.8717, 0.6424], ["O", 0.4185, 0.8415, 0.8849], ["La", 0.3382, 0.9477, 0.5374], ["Al", 0.9703, 0.2148, 0.8987], ["O", 0.6422, 0.4561, 0.5587], ["La", 0.7126, 0.9874, 0.5298], ["Al", 0.511, 0.7803, 0.592], ["O", 0.1275, 0.9353, 0.5654], ["O", 0.6919, 0.6133, 0.71], ["O", 0.4446, 0.7535, 0.6406], ["O", 0.3234, 0.1847, 0.937], ["O", 0.6246, 0.0008, 0.7501], ["O", 0.2147, 0.8299, 0.7888], ["O", 0.5487, 0.6446, 0.8751], ["O", 0.961, 0.5314, 0.5038], ["O", 0.9982, 0.3432, 0.8713], ["O", 0.4521, 0.8718, 0.776], ["Al", 0.0549, 0.4519, 0.5361], ["O", 0.0959, 0.6422, 0.7495], ["Al", 0.8712, 0.7199, 0.6197], ["O", 0.3063, 0.0396, 0.7752], ["La", 0.6901, 0.2852, 0.9322], ["La", 0.756, 0.605, 0.5282], ["O", 0.2318, 0.9673, 0.8671], ["La", 0.1684, 0.343, 0.8336], ["La", 0.9475, 0.4084, 0.6395], ["O", 0.3933, 0.7791, 0.5598], ["Al", 0.5797, 0.0057, 0.6258], ["Al", 0.2799, 0.4976, 0.9099], ["La", 0.4459, 0.9996, 0.929], ["O", 0.8451, 0.1425, 0.5278], ["Al", 0.0122, 0.3527, 0.754], ["O", 0.8718, 0.0027, 0.7473], ["O", 0.9866, 0.9931, 0.6352], ["O", 0.7567, 0.396, 0.677], ["La", 0.3248, 0.2718, 0.7473], ["O", 0.5125, 0.5176, 0.7657], ["O", 0.8747, 0.6957, 0.5676], ["O", 0.7264, 0.0611, 0.6081], ["O", 0.6447, 0.6074, 0.9859], ["O", 0.4087, 0.2713, 0.8152], ["O", 0.7749, 0.799, 0.4955], ["O", 0.2234, 0.168, 0.5031], ["Al", 0.8448, 0.9654, 0.6137], ["Al", 0.4189, 0.2846, 0.9192], ["Al", 0.0899, 0.8955, 0.6144], ["O", 0.8322, 0.5901, 0.6432], ["La", 0.8855, 0.8933, 0.9205], ["La", 0.5602, 0.8068, 0.8282], ["O", 0.066, 0.8652, 0.9596], ["O", 0.3543, 0.3581, 0.6846], ["O", 0.8235, 0.2261, 0.8903], ["O", 0.5941, 0.1239, 0.9801], ["Al", 0.5494, 0.5366, 0.5879], ["O", 0.4164, 0.9879, 0.6299], ["O", 0.1659, 0.5165, 0.8761], ["O", 0.5396, 0.2542, 0.5562], ["O", 0.2583, 0.2119, 0.5883], ["Al", 0.5891, 0.0899, 0.7016], ["O", 0.5217, 0.777, 0.9506], ["Al", 0.1084, 0.6307, 0.6025], ["O", 0.7383, 0.3324, 0.4999], ["O", 0.091, 0.0301, 0.8152], ["La", 0.3731, 0.5428, 0.6589], ["O", 0.4999, 0.3311, 0.9603], ["O", 0.1176, 0.665, 0.4655], ["La", 0.3277, 0.3118, 0.5376], ["Al", 0.9087, 0.6991, 0.8563], ["La", 0.3468, 0.177, 0.6461], ["O", 0.3264, 0.8761, 0.71], ["O", 0.0248, 0.274, 0.9476], ["O", 0.3356, 0.6558, 0.7258], ["O", 0.5302, 0.0511, 0.8194], ["O", 0.6415, 0.2674, 0.8208], ["O", 0.8306, 0.3319, 0.5853], ["La", 0.9013, 0.586, 0.7464], ["O", 0.0438, 0.5022, 0.5872], ["O", 0.0185, 0.9717, 0.4888], ["Al", 0.4752, 0.0175, 0.7694], ["Al", 0.3735, 0.5671, 0.7673], ["O", 0.6354, 0.6193, 0.4664], ["La", 0.1489, 0.6313, 0.8124], ["O", 0.9995, 0.3136, 0.5304], ["La", 0.9897, 0.8735, 0.7781], ["O", 0.8873, 0.9358, 0.5636], ["Al", 0.853, 0.2875, 0.535], ["O", 0.9177, 0.7697, 0.7206], ["O", 0.1994, 0.4562, 0.523], ["O", 0.4034, 0.5139, 0.5832], ["La", 0.717, 0.6152, 0.9172], ["La", 0.6664, 0.273, 0.6143], ["O", 0.6011, 0.6706, 0.5758], ["Al", 0.8065, 0.2826, 0.7064], ["O", 0.6948, 0.1904, 0.7159], ["O", 0.9822, 0.0596, 0.8935], ["O", 0.8779, 0.2751, 0.7548], ["O", 0.2208, 0.1199, 0.6979], ["O", 0.9381, 0.6937, 0.8051], ["O", 0.4575, 0.1163, 0.7272], ["O", 0.146, 0.1922, 0.8875], ["O", 0.1515, 0.6907, 0.5576], ["O", 0.1335, 0.1209, 0.9806], ["O", 0.6699, 0.4349, 0.8839], ["Al", 0.3582, 0.8694, 0.6547], ["La", 0.7415, 0.1229, 0.7816], ["O", 0.6166, 0.96, 0.6749], ["O", 0.6458, 0.121, 0.4678], ["La", 0.0043, 0.7987, 0.5234], ["O", 0.5039, 0.97, 0.501], ["O", 0.5829, 0.5041, 0.6389], ["O", 0.5141, 0.1974, 0.8907], ["O", 0.9013, 0.2283, 0.6697], ["O", 0.2187, 0.4118, 0.9499], ["O", 0.9018, 0.6977, 0.9473], ["O", 0.0243, 0.7505, 0.624], ["O", 0.2812, 0.4655, 0.7871], ["O", 0.3338, 0.6336, 0.9191], ["O", 0.8035, 0.4441, 0.9583], ["Al", 0.5994, 0.3539, 0.5234], ["Al", 0.2483, 0.9974, 0.7262], ["La", 0.204, 0.7979, 0.9099], ["O", 0.375, 0.4002, 0.8886], ["La", 0.0077, 0.0918, 0.7002], ["La", 0.999, 0.4892, 0.9272], ["O", 0.129, 0.2678, 0.7648], ["O", 0.3708, 0.6787, 0.8023], ["O", 0.496, 0.4154, 0.4918], ["O", 0.5811, 0.9104, 0.584], ["Al", 0.18, 0.2197, 0.9405], ["O", 0.7262, 0.9549, 0.9478], ["Al", 0.4564, 0.7133, 0.909], ["O", 0.039, 0.7661, 0.8714], ["O", 0.0077, 0.447, 0.7958], ["O", 0.2688, 0.8234, 0.4904], ["La", 0.0388, 0.1028, 0.5409]]}, "definitions": "The barrier for holes is the channel's valence edge less the insulator's, and that for electrons is the insulator's conduction edge less the channel's. By our own rule, the glass's valence edge passes over one filled level for every 20 anions, which in oxides usually puts it 0.2 to 0.7 eV under the highest, and with nitrogen can put it further. Its conduction edge passes over up to as many empty levels that are spread over fewer than ten atoms.", "run_times": ["r²SCAN and HSE06 on the channel's crystal in our DFT code (8 atoms): 91 s on 16 vCPUs (AMD EPYC).", "melt, quench and vibrations of the glass with PET-MAD, 6 runs (105 atoms): 854 to 948 s each on 4 vCPUs (Intel Xeon).", "r²SCAN relaxation of the glass in our DFT code, 6 runs (105 atoms): 147 to 746 s each on 16 vCPUs (AMD EPYC, Intel Xeon).", "levels of the glass in our DFT code, once with HSE06 and twice with dielectric-dependent PBE0, 6 runs (105 atoms): 318 to 396 s each on 16 vCPUs (AMD EPYC, Intel Xeon).", "melt and quench of the insulator on the channel with PET-MAD, 10 runs (245 atoms): 863 to 1,622 s each on 16 vCPUs (AMD EPYC, Intel Xeon).", "r²SCAN relaxation of the stack in our DFT code, 10 runs (245 atoms): 279 to 621 s each on 16 vCPUs (AMD EPYC, Intel Xeon)."]}